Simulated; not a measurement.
{"formula": "CsPuH2Cl8", "space_group": "P-1", "property": "electric field gradients and quadrupole couplings", "method": {"name": "r²SCAN+rVV10", "program": "dft", "known_error": "In our tests on 74 crystals, none a known magnet or with a U, 83 quadrupole couplings lay typically 10% from the measured ones, but small ones can be far off, and in four salts with nearly degenerate d orbitals Fe's Mössbauer splittings were mostly 1.6 to 3 times too large."}, "notes": ["The gradients are for atoms at rest. Vzz is the tensor's principal value of largest size. A coupling is the size of eQVzz/h, for the isotope's tabulated quadrupole moment Q (Stone, IAEA, INDC(NDS)-0833, 2021). A site's number counts its element's sites in the structure's order.", "Spin–orbit coupling is left out, which can move the gradients at and beside Pu. In our tests it moved some heavy elements' by next to nothing, and Bi's in Bi₂Se₃ by over half.", "The gradients are those of the magnetic state, whose order, uneven filling of the orbitals or slight distortion can give a site a gradient or an asymmetry that the structure's symmetry forbids. Where it makes a site's atoms differ, the largest is given. An NQR line leaves out the hyperfine field of that order, which would split it.", "Our tests had no ²H.", "The remaining notes are on the crystal's structure and ground state.", "A partly filled 5f shell has several states in r²SCAN, and a calculation can end in one that is up to 0.1 eV per atom above the lowest, with another gap and another ranking of the magnetic orders.", "r²SCAN puts the filled 5f levels of plutonium too high and the empty ones too low, so the real gap may be much wider than r²SCAN's, as it was by 1.5 to 2 eV in our tests of three dioxides.", "r²SCAN+rVV10 can choose the wrong magnetic order, or give one to a crystal that really has none."], "caution": "Some of these results are doubtful; see the notes after them.", "structure": {"cell": {"a": 6.428, "b": 6.322, "c": 8.139, "alpha": 81.75, "beta": 104.63, "gamma": 98.21}, "sites": [["Cs", "1a", 0, 0, 0], ["Pu", "1f", 0.5, 0, 0.5], ["H", "2i", 0.1723, 0.5973, 0.728], ["Cl", "2i", 0.2195, 0.548, 0.8925], ["Cl", "2i", 0.3248, 0.3156, 0.3302], ["Cl", "2i", 0.1339, 0.7776, 0.4536], ["Cl", "2i", 0.5491, 0.8898, 0.229]], "relaxed_in": "r²SCAN+rVV10", "starting_structure": "a calculated one from the Alexandria database"}, "values": {"sites": {"Cs": {"Vzz_1e21_V_per_m2": -2.02, "asymmetry": 0.49, "isotope": "133Cs", "quadrupole_coupling_size_MHz": 0.168, "highest_NQR_line_MHz": 0.035}, "Pu": {"Vzz_1e21_V_per_m2": null}, "H": {"Vzz_1e21_V_per_m2": 2.32, "asymmetry": 0.01, "isotope": "2H", "quadrupole_coupling_size_MHz": 0.16, "highest_NQR_line_MHz": 0.121}, "Cl1": {"Vzz_1e21_V_per_m2": 29.7, "asymmetry": 0.08, "Vzz_axis": "towards a neighbouring H", "isotope": "35Cl", "quadrupole_coupling_size_MHz": 58.7, "highest_NQR_line_MHz": 29.4}, "Cl2": {"Vzz_1e21_V_per_m2": 9.16, "asymmetry": 0.13, "Vzz_axis": "towards a neighbouring Pu", "isotope": "35Cl", "quadrupole_coupling_size_MHz": 18.1, "highest_NQR_line_MHz": 9.08}, "Cl3": {"Vzz_1e21_V_per_m2": 8.24, "asymmetry": 0.53, "Vzz_axis": "towards a neighbouring Pu", "isotope": "35Cl", "quadrupole_coupling_size_MHz": 16.3, "highest_NQR_line_MHz": 8.51}, "Cl4": {"Vzz_1e21_V_per_m2": 8.99, "asymmetry": 0.19, "Vzz_axis": "towards a neighbouring Pu", "isotope": "35Cl", "quadrupole_coupling_size_MHz": 17.8, "highest_NQR_line_MHz": 8.93}}}, "ground_state": {"method": "r²SCAN+rVV10", "program": "dft", "energy_above_hull_meV_per_atom": 23, "magnetic_order": "antiferromagnetic", "kind_of_order_is_decided_in_this_method": false}, "notes_on_the_results": {"notes": ["In 10²¹ V/m², Vzz comes out as −2.73 (asymmetry 0.90) at Pu. That isn't given as a value, since the f shell may be partly filled, and this calculation can't be relied on for which of its orbitals are filled.", "By Löwdin's projections, Cl1's p orbital along the axis of Vzz holds 1.39 electrons, and the two across it 1.95 each on average; Cl2's p orbital along the axis of Vzz holds 1.64 electrons, and the two across it 1.80 each on average; Cl4's p orbital along the axis of Vzz holds 1.64 electrons, and the two across it 1.80 each on average. These counts move charge from anions to cations, so they compare only between sites with like neighbours, and to about 0.03 electron. In our tests such counts followed large changes of a gradient, but not always those of about 10%.", "Where the asymmetry is near 1, Vzz's sign and axis say little.", "The remaining notes are on the crystal's structure and ground state.", "The crystal's relaxation moved far from the starting structure.", "The crystal's strongest bonds, judged by their lengths, formed layers before its relaxation, and now form a three-dimensional network.", "The ground state's moments on plutonium are the spins alone, without the orbital moments that spin–orbit coupling brings. The real moments on plutonium, and their order, may be quite different, or they may vanish.", "The magnetic order is undecided, since the lowest states are too close to rank with confidence.", "The gap depends on the order: in r²SCAN+rVV10 and on the same k-points, another state, with a net moment of 3.0 μB per formula unit, has a gap that is 0.08 eV narrower."]}, "run_times": {"this_property": ["r²SCAN+rVV10 single point with electric field gradients (24 atoms, 72 k-points, spin-polarised): 8.3 min on 16 vCPUs (Intel Xeon).", "r²SCAN+rVV10 single point (24 atoms, 72 k-points, spin-polarised): 7.1 min on 16 vCPUs (Intel Xeon).", "Together these used 4.1 vCPU-hours."]}}